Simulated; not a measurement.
{"series": "Responses to fields and strains: ZrO2 with n Ge on cation sites and n Sn on cation sites, in a cell of 32 formula units, stress-free", "what_changes": "the number n", "about": "These values are gathered from the members' own records, and the series may have further members that aren't given here. A pair of members is compared in the methods that have both. The methods disagree on it if two put it in opposite orders, each by more than any stated margin, and it's otherwise too close to tell if one is within that margin. Signs are counted likewise. A percentage is null where the mean size is within the margin. Agreement between methods doesn't show that they're right.", "quantities": [{"quantity": "the polar phase's mean static permittivity", "methods_and_checks": ["DFT, for one domain at 0 K, from structures that the learned potential PET-MAD proposed. Each functional has its own relaxations. Against measurements, the static permittivity of stress-free cells in r²SCAN+rVV10 had errors of −31 to +145% (8 values) in HfO2 and its alloys and −11 to +27% (6 values) in ZrO2 and its alloys."], "members": [{"member": "n = 0 (Zr32O64)", "r²SCAN+rVV10": 25.0, "r²SCAN": 25.8, "PBEsol": 26.4, "LDA": 24.5, "HSE06": 24.8}, {"member": "n = 1 (Zr30GeSnO64)", "r²SCAN+rVV10": 25.6, "r²SCAN": 26.5, "PBEsol": 26.7, "LDA": 24.9, "HSE06": 25.6}, {"member": "n = 2 (Zr28Ge2Sn2O64)", "note": "In r²SCAN and HSE06 the polar cell lies 28 to 31% of the way from the pure phase to the tetragonal phase, so its piezoelectric constants can be far from an undistorted one's.", "r²SCAN+rVV10": 29.5, "r²SCAN": 30.8, "PBEsol": 29.5, "LDA": 27.0, "HSE06": 30.4}], "agreement": {"margin": 0.3, "all methods": {"on_each_member's_sign": {"agree": 3, "disagree": 0}, "on_each_pair's_order": {"agree": 2, "disagree": 0, "too_close_to_tell": 1}}, "r²SCAN against r²SCAN+rVV10": {"on_each_member's_sign": {"agree": 3, "disagree": 0}, "on_each_pair's_order": {"agree": 3, "disagree": 0}, "mean_difference": 1.0, "mean_absolute_difference_as_percent_of_the_mean_size": 3.7, "mean_absolute_difference_in_changes_between_members_as_percent_of_their_mean_size": 11.1}, "PBEsol against r²SCAN+rVV10": {"on_each_member's_sign": {"agree": 3, "disagree": 0}, "on_each_pair's_order": {"agree": 2, "disagree": 0, "too_close_to_tell": 1}, "mean_difference": 0.833, "mean_absolute_difference_as_percent_of_the_mean_size": 3.1, "mean_absolute_difference_in_changes_between_members_as_percent_of_their_mean_size": 31.1}, "LDA against r²SCAN+rVV10": {"on_each_member's_sign": {"agree": 3, "disagree": 0}, "on_each_pair's_order": {"agree": 3, "disagree": 0}, "mean_difference": -1.23, "mean_absolute_difference_as_percent_of_the_mean_size": 4.6, "mean_absolute_difference_in_changes_between_members_as_percent_of_their_mean_size": 44.4}, "HSE06 against r²SCAN+rVV10": {"on_each_member's_sign": {"agree": 3, "disagree": 0}, "on_each_pair's_order": {"agree": 3, "disagree": 0}, "mean_difference": 0.233, "mean_absolute_difference_as_percent_of_the_mean_size": 1.4, "mean_absolute_difference_in_changes_between_members_as_percent_of_their_mean_size": 24.4}}}, {"quantity": "the polar phase's e33, in C/m²", "methods_and_checks": ["DFT, for one domain at 0 K, from structures that the learned potential PET-MAD proposed. Each functional has its own relaxations. Signs are for an axis along the polarisation, as counted from the fluorite structure. This quantity wasn't checked against measurements in HfO2 or ZrO2."], "members": [{"member": "n = 0 (Zr32O64)", "r²SCAN+rVV10": -1.66, "r²SCAN": -1.48, "PBEsol": -1.56, "LDA": -1.78, "HSE06": -1.41}, {"member": "n = 1 (Zr30GeSnO64)", "r²SCAN+rVV10": -2.01, "r²SCAN": -1.83, "PBEsol": -1.85, "LDA": -1.98, "HSE06": -1.74}, {"member": "n = 2 (Zr28Ge2Sn2O64)", "note": "In r²SCAN and HSE06 the polar cell lies 28 to 31% of the way from the pure phase to the tetragonal phase, so its piezoelectric constants can be far from an undistorted one's.", "r²SCAN+rVV10": -2.71, "r²SCAN": -2.55, "PBEsol": -2.35, "LDA": -2.37, "HSE06": -2.83}], "agreement": {"margin": 0.015, "all methods": {"on_each_member's_sign": {"agree": 3, "disagree": 0}, "on_each_pair's_order": {"agree": 3, "disagree": 0}}, "r²SCAN against r²SCAN+rVV10": {"on_each_member's_sign": {"agree": 3, "disagree": 0}, "on_each_pair's_order": {"agree": 3, "disagree": 0}, "mean_difference": 0.173, "mean_absolute_difference_as_percent_of_the_mean_size": 8.2, "mean_absolute_difference_in_changes_between_members_as_percent_of_their_mean_size": 1.9}, "PBEsol against r²SCAN+rVV10": {"on_each_member's_sign": {"agree": 3, "disagree": 0}, "on_each_pair's_order": {"agree": 3, "disagree": 0}, "mean_difference": 0.207, "mean_absolute_difference_as_percent_of_the_mean_size": 9.7, "mean_absolute_difference_in_changes_between_members_as_percent_of_their_mean_size": 24.8}, "LDA against r²SCAN+rVV10": {"on_each_member's_sign": {"agree": 3, "disagree": 0}, "on_each_pair's_order": {"agree": 3, "disagree": 0}, "mean_difference": 0.0833, "mean_absolute_difference_as_percent_of_the_mean_size": 7.7, "mean_absolute_difference_in_changes_between_members_as_percent_of_their_mean_size": 43.8}, "HSE06 against r²SCAN+rVV10": {"on_each_member's_sign": {"agree": 3, "disagree": 0}, "on_each_pair's_order": {"agree": 3, "disagree": 0}, "mean_difference": 0.133, "mean_absolute_difference_as_percent_of_the_mean_size": 10.0, "mean_absolute_difference_in_changes_between_members_as_percent_of_their_mean_size": 37.1}}}, {"quantity": "the polar phase's d33 with its plane clamped, in pm/V", "methods_and_checks": ["DFT, for one domain at 0 K, from structures that the learned potential PET-MAD proposed. Each functional has its own relaxations. Signs are for an axis along the polarisation, as counted from the fluorite structure. This quantity wasn't checked against measurements in HfO2 or ZrO2."], "members": [{"member": "n = 0 (Zr32O64)", "r²SCAN+rVV10": -4.43, "r²SCAN": -3.9, "PBEsol": -4.29, "LDA": -4.76, "HSE06": -3.56}, {"member": "n = 1 (Zr30GeSnO64)", "r²SCAN+rVV10": -5.46, "r²SCAN": -4.94, "PBEsol": -5.16, "LDA": -5.35, "HSE06": -4.53}, {"member": "n = 2 (Zr28Ge2Sn2O64)", "note": "In r²SCAN and HSE06 the polar cell lies 28 to 31% of the way from the pure phase to the tetragonal phase, so its piezoelectric constants can be far from an undistorted one's. The polar phase's softest strain has a modulus of 39 GPa in r²SCAN+rVV10, 20 GPa in r²SCAN, 43 GPa in PBEsol, 62 GPa in LDA and 3 GPa in HSE06, so the constants d that involve it are uncertain.", "r²SCAN+rVV10": -7.84, "r²SCAN": -8.87, "PBEsol": -6.67, "LDA": -6.32, "HSE06": -21.33}], "agreement": {"margin": 0.05, "all methods": {"on_each_member's_sign": {"agree": 3, "disagree": 0}, "on_each_pair's_order": {"agree": 3, "disagree": 0}}, "r²SCAN against r²SCAN+rVV10": {"on_each_member's_sign": {"agree": 3, "disagree": 0}, "on_each_pair's_order": {"agree": 3, "disagree": 0}, "mean_difference": 0.00667, "mean_absolute_difference_as_percent_of_the_mean_size": 11.7, "mean_absolute_difference_in_changes_between_members_as_percent_of_their_mean_size": 45.7}, "PBEsol against r²SCAN+rVV10": {"on_each_member's_sign": {"agree": 3, "disagree": 0}, "on_each_pair's_order": {"agree": 3, "disagree": 0}, "mean_difference": 0.537, "mean_absolute_difference_as_percent_of_the_mean_size": 9.1, "mean_absolute_difference_in_changes_between_members_as_percent_of_their_mean_size": 30.2}, "LDA against r²SCAN+rVV10": {"on_each_member's_sign": {"agree": 3, "disagree": 0}, "on_each_pair's_order": {"agree": 3, "disagree": 0}, "mean_difference": 0.433, "mean_absolute_difference_as_percent_of_the_mean_size": 11.1, "mean_absolute_difference_in_changes_between_members_as_percent_of_their_mean_size": 54.3}, "HSE06 against r²SCAN+rVV10": {"on_each_member's_sign": {"agree": 3, "disagree": 0}, "on_each_pair's_order": {"agree": 3, "disagree": 0}, "mean_difference": -3.9, "mean_absolute_difference_as_percent_of_the_mean_size": 86.2, "mean_absolute_difference_in_changes_between_members_as_percent_of_their_mean_size": 422.9}}}, {"quantity": "the tetragonal phase's mean static permittivity", "methods_and_checks": ["DFT, for one domain at 0 K, from structures that the learned potential PET-MAD proposed. Each functional has its own relaxations. Against measurements, the static permittivity of stress-free cells in r²SCAN+rVV10 had errors of −31 to +145% (8 values) in HfO2 and its alloys and −11 to +27% (6 values) in ZrO2 and its alloys."], "members": [{"member": "n = 0 (Zr32O64)", "r²SCAN+rVV10": 48.7, "r²SCAN": 56.8, "PBEsol": 51.5, "LDA": 40.2, "HSE06": 52.3}, {"member": "n = 1 (Zr30GeSnO64)", "r²SCAN+rVV10": 44.1, "r²SCAN": 50.4, "PBEsol": 46.1, "LDA": 36.8, "HSE06": 48.6}, {"member": "n = 2 (Zr28Ge2Sn2O64)", "note": "In HSE06 the tetragonal cell has distorted with the cell's own period, and only 46% of the Hf and Zr that could have eight bonds keep them. That can halve its permittivity. The other methods are in a less distorted form. In r²SCAN+rVV10 the tetragonal cell would deform if it were wholly free, so its permittivity is only that of a held cell. The other methods weren't tested for that.", "PBEsol": 45.6, "LDA": 34.9, "HSE06": 30.5}]}, {"quantity": "the monoclinic phase's mean static permittivity", "methods_and_checks": ["DFT, for one domain at 0 K, from structures that the learned potential PET-MAD proposed. Each functional has its own relaxations. Against measurements, the static permittivity of stress-free cells in r²SCAN+rVV10 had errors of −31 to +145% (8 values) in HfO2 and its alloys and −11 to +27% (6 values) in ZrO2 and its alloys."], "members": [{"member": "n = 0 (Zr32O64)", "r²SCAN+rVV10": 19.8, "r²SCAN": 20.1, "PBEsol": 20.6, "LDA": 19.5, "HSE06": 19.2}, {"member": "n = 1 (Zr30GeSnO64)", "r²SCAN+rVV10": 19.7, "r²SCAN": 20.1, "PBEsol": 20.5, "LDA": 19.4, "HSE06": 19.3}, {"member": "n = 2 (Zr28Ge2Sn2O64)", "r²SCAN+rVV10": 19.7, "r²SCAN": 19.9, "PBEsol": 20.5, "LDA": 19.6, "HSE06": 19.2}], "agreement": {"margin": 0.2, "all methods": {"on_each_member's_sign": {"agree": 3, "disagree": 0}, "on_each_pair's_order": {"agree": 0, "disagree": 0, "too_close_to_tell": 3}}, "r²SCAN against r²SCAN+rVV10": {"on_each_member's_sign": {"agree": 3, "disagree": 0}, "on_each_pair's_order": {"agree": 0, "disagree": 0, "too_close_to_tell": 3}, "mean_difference": 0.3, "mean_absolute_difference_as_percent_of_the_mean_size": 1.5, "mean_absolute_difference_in_changes_between_members_as_percent_of_their_mean_size": null}, "PBEsol against r²SCAN+rVV10": {"on_each_member's_sign": {"agree": 3, "disagree": 0}, "on_each_pair's_order": {"agree": 0, "disagree": 0, "too_close_to_tell": 3}, "mean_difference": 0.8, "mean_absolute_difference_as_percent_of_the_mean_size": 4.1, "mean_absolute_difference_in_changes_between_members_as_percent_of_their_mean_size": null}, "LDA against r²SCAN+rVV10": {"on_each_member's_sign": {"agree": 3, "disagree": 0}, "on_each_pair's_order": {"agree": 0, "disagree": 0, "too_close_to_tell": 3}, "mean_difference": -0.233, "mean_absolute_difference_as_percent_of_the_mean_size": 1.2, "mean_absolute_difference_in_changes_between_members_as_percent_of_their_mean_size": null}, "HSE06 against r²SCAN+rVV10": {"on_each_member's_sign": {"agree": 3, "disagree": 0}, "on_each_pair's_order": {"agree": 0, "disagree": 0, "too_close_to_tell": 3}, "mean_difference": -0.5, "mean_absolute_difference_as_percent_of_the_mean_size": 2.5, "mean_absolute_difference_in_changes_between_members_as_percent_of_their_mean_size": null}}}]}